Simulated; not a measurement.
{"pair": "Ta–Bi", "atomic_numbers": [73, 83], "series": ["Short-range repulsion between Ta and another atom", "Short-range repulsion between Bi and another atom"], "about": "The energy of two neutral atoms as they're pushed together, over that of the separate atoms in the same method. It sets how an ion scatters and slows in plasma etching, sputtering and implantation. Each value is that of the lowest electronic state found with the nuclei at rest. A real collision can be too fast to stay in that state, and can eject electrons, and in a solid the neighbours change the last few eV.", "method": "All-electron calculations in PySCF, spin-unrestricted, with scalar relativity (spin-free X2C), Gaussian nuclei, density fitting and no spin–orbit coupling. The basis is Dyall's uncontracted all-electron triple-zeta one, to which we added even-tempered diffuse functions, and d and f functions in its gaps. It has no counterpoise correction. Of the functionals, r²SCAN is the main one, and only ωB97M-V has a term for dispersion.", "search": "At each distance r²SCAN searched the spins and the numbers of filled σ, π, δ and φ orbitals, in the like double-zeta basis, with real orbitals and the symmetry C2v. It moved one electron at a time, tried the neighbouring distances' configurations and orbitals, and tried opposite spins on the two atoms. The other methods ranked up to twelve of its configurations within 2 eV of its lowest, in that basis. Its own lowest few and each of theirs were then run in the triple-zeta basis, where each method gives its lowest. They all start from r²SCAN's orbitals, so they can miss a state that it puts higher or lacks, as where Hartree–Fock would part the two spins further, or slide into another of the same symmetry. No solution's stability was tested, so one may be a saddle point, and too high. For each free atom, up to eight within 2 eV were run in every method. A d-block atom was also run from every high-spin filling of its s and d orbitals, and of their hybrids. Under about 100 eV, Hartree–Fock then made a like search of its own for the pair, and gives the lower of its two results. MP2 and CCSD(T) weren't run on that search's states.", "correlated_methods": "CCSD(T) is unrestricted MP2 in the triple-zeta basis, plus the difference between CCSD(T) and MP2 in the double-zeta one, without its highest empty orbitals. For the pair it's the lowest over the configurations that are lowest in r²SCAN, ωB97M-V or MP2. A run with an amplitude over 0.6 has broken down, and isn't counted, for the pair or for an atom. CCSD(T) also needs the same Hartree–Fock determinant in both bases. So under 100 eV it isn't given where a jump in the difference between their MP2 correlation energies suggests otherwise, as at about 0.2% of points. MP2 and CCSD(T) correlate the outer 40 of the 156 electrons, and are given only at distances where a gap still lies between those and the rest. In MP2 tests of four heavy pairs that freeze shallow shells, that raised the repulsion by up to 4% at 20 to 110 eV, and by up to 16% at a few eV.", "formulas": "ZBL, Kr–C and Molière aren't calculations of this pair. They're the general screened Coulomb formulas that simulators of sputtering and implantation use, with the last two on Firsov's screening length, as in SDTrimSP's manual (Mutzke et al., report IPP 2019-02).", "numerical_checks": "A sample of 89 pairs was searched again, about twice as widely. Atoms with open d shells are the hardest to search, and there is one such atom in 39 of those pairs, and two in 14. Of the sample's 1845 distances, the second search was over 0.05 eV lower at 5 (at worst by 0.08 eV, for Mg–La at 2.2 Å, or 4% of its energy of 2.11 eV), and the first at 4 (at worst by 0.12 eV, for Br–Zr at 2 Å, or 7.1% of its energy of -1.67 eV). At 24 test geometries of 12 pairs, a much finer grid, exact integrals on the same density, and dropping fewer nearly dependent functions each moved r²SCAN's repulsion by at most 0.004 eV, and at most 0.7%.", "lab_check": "This sort of pair hasn't been checked against measurements, which we have only for pairs of noble gases. Pairs of noble gases missed our check against 26 curves of 14 pairs, which were fitted to the scattering of fast beams between 1954 and 1974, and mostly come from one review (Leonas, Sov. Phys. Usp. 15, 266 (1973)). At the middles of those curves, from 0.4 to 78 eV, r²SCAN's closest approach is off by a mean 5.4% (the mark was 5%, the signed mean is +3.7% and the worst 13%), CCSD(T)'s by 5.4% and the ZBL formula's by 9.7%. In its changes between pairs, of a mean 0.61 Å, r²SCAN is off by 21% (the mark was a third), with the right sign in 219 of the 222 over 0.1 Å.", "doubts": ["All the methods lack spin–orbit coupling, which is strong in Bi and Ta. In rough tests of six pairs with W, Pt, Pb or Bi (smeared r²SCAN without spin, in the double-zeta basis), it raised the repulsion by 8 to 48% at 2 to 5 eV, and moved it by up to 5% near 35 eV, and by at most 0.6% over 200 eV. So the last few eV are probably too low, and the free atom's spin needn't be the real one's."], "free_atoms_in_r²SCAN": {"Ta": {"spin": 3, "highest_filled_level_eV": -4.72}, "Bi": {"spin": 3, "highest_filled_level_eV": -5.56}}, "energies_eV": [{"distance_Å": 0.45, "r²SCAN": 7970.5, "LDA": 7950.1, "PBE0": 7964.6, "ωB97M-V": 7969.5, "Hartree–Fock": 7977.6, "ZBL": 9221.6, "Kr–C": 7509.2, "Molière": 9662.0}, {"distance_Å": 0.5, "r²SCAN": 5541.1, "LDA": 5524.2, "PBE0": 5535.8, "ωB97M-V": 5539.7, "Hartree–Fock": 5544.5, "ZBL": 6597.9, "Kr–C": 5282.3, "Molière": 6984.0}, {"distance_Å": 0.6, "r²SCAN": 2859.3, "LDA": 2847.7, "PBE0": 2856.2, "ωB97M-V": 2859.0, "Hartree–Fock": 2862.2, "ZBL": 3561.2, "Kr–C": 2757.8, "Molière": 3763.9}, {"distance_Å": 0.7, "r²SCAN": 1593.0, "LDA": 1583.9, "PBE0": 1591.0, "ωB97M-V": 1593.1, "Hartree–Fock": 1597.4, "ZBL": 2027.1, "Kr–C": 1517.5, "Molière": 2089.0}, {"distance_Å": 0.8, "r²SCAN": 928.6, "LDA": 921.3, "PBE0": 927.4, "ωB97M-V": 929.1, "Hartree–Fock": 934.2, "ZBL": 1201.1, "Kr–C": 865.9, "Molière": 1184.0}, {"distance_Å": 0.9, "r²SCAN": 562.4, "LDA": 556.4, "PBE0": 561.7, "ωB97M-V": 563.0, "Hartree–Fock": 568.4, "ZBL": 735.3, "Kr–C": 506.9, "Molière": 681.7}, {"distance_Å": 1.0, "r²SCAN": 353.0, "LDA": 347.8, "PBE0": 352.5, "ωB97M-V": 353.5, "Hartree–Fock": 359.0, "MP2": 351.2, "CCSD(T)": 353.6, "ZBL": 462.8, "Kr–C": 302.3, "Molière": 397.5}, {"distance_Å": 1.1, "r²SCAN": 228.3, "LDA": 223.6, "PBE0": 227.9, "ωB97M-V": 228.6, "Hartree–Fock": 233.9, "MP2": 226.8, "CCSD(T)": 228.9, "ZBL": 298.6, "Kr–C": 182.8, "Molière": 234.1}, {"distance_Å": 1.2, "r²SCAN": 150.2, "LDA": 146.2, "PBE0": 150.0, "ωB97M-V": 150.9, "Hartree–Fock": 155.7, "MP2": 149.3, "CCSD(T)": 151.0, "ZBL": 197.0, "Kr–C": 111.7, "Molière": 139.0}, {"distance_Å": 1.3, "r²SCAN": 99.86, "LDA": 96.24, "PBE0": 99.81, "ωB97M-V": 100.5, "Hartree–Fock": 105.4, "MP2": 98.9, "CCSD(T)": 100.5, "ZBL": 132.5, "Kr–C": 68.81, "Molière": 83.12}, {"distance_Å": 1.4, "r²SCAN": 66.31, "LDA": 62.98, "PBE0": 66.27, "ωB97M-V": 66.83, "Hartree–Fock": 71.53, "MP2": 65.37, "CCSD(T)": 66.73, "ZBL": 90.82, "Kr–C": 42.68, "Molière": 50.0}, {"distance_Å": 1.5, "r²SCAN": 43.95, "LDA": 41.03, "PBE0": 43.98, "ωB97M-V": 44.52, "Hartree–Fock": 48.83, "MP2": 43.14, "CCSD(T)": 44.37, "ZBL": 63.23, "Kr–C": 26.62, "Molière": 30.23}, {"distance_Å": 1.6, "r²SCAN": 28.93, "LDA": 26.41, "PBE0": 29.04, "ωB97M-V": 29.6, "Hartree–Fock": 33.34, "MP2": 28.23, "CCSD(T)": 29.43, "ZBL": 44.65, "Kr–C": 16.69, "Molière": 18.36}, {"distance_Å": 1.8, "r²SCAN": 11.45, "LDA": 9.288, "PBE0": 11.53, "ωB97M-V": 12.0, "Hartree–Fock": 15.33, "MP2": 10.81, "CCSD(T)": 11.72, "ZBL": 23.07, "Kr–C": 6.631, "Molière": 6.849}, {"distance_Å": 2.0, "r²SCAN": 2.787, "LDA": 0.966, "PBE0": 2.909, "ωB97M-V": 3.449, "Hartree–Fock": 6.615, "MP2": 2.148, "CCSD(T)": 3.048, "ZBL": 12.37, "Kr–C": 2.669, "Molière": 2.587}, {"distance_Å": 2.2, "r²SCAN": -1.033, "LDA": -2.683, "PBE0": -0.891, "ωB97M-V": -0.309, "Hartree–Fock": 2.368, "MP2": -1.611, "CCSD(T)": -0.857, "ZBL": 6.814, "Kr–C": 1.085, "Molière": 0.987}, {"distance_Å": 2.4, "r²SCAN": -2.397, "LDA": -3.874, "PBE0": -2.242, "ωB97M-V": -1.584, "Hartree–Fock": 0.465, "MP2": -2.827, "CCSD(T)": -2.221, "ZBL": 3.829, "Kr–C": 0.445, "Molière": 0.38}], "closest_approach": {"about": "The turning point of a head-on collision with that energy in the centre-of-mass frame, by interpolating each method's energies.", "values": [{"energy_eV": 1, "distance_Å": {"r²SCAN": 2.072, "LDA": 1.999, "PBE0": 2.078, "ωB97M-V": 2.106, "Hartree–Fock": 2.316, "MP2": 2.044, "CCSD(T)": 2.082, "ZBL": 2.884, "Kr–C": 2.218, "Molière": 2.197}, "formulas'_errors_in_%_of_r²SCAN's_distance": {"ZBL": 39.2, "Kr–C": 7.1, "Molière": 6.1}, "of_the_methods_but_Hartree–Fock": {"spread_in_%_of_r²SCAN's_distance": 5.2, "against_ZBL": "all stop the atoms closer together"}}, {"energy_eV": 3, "distance_Å": {"r²SCAN": 1.992, "LDA": 1.934, "PBE0": 1.997, "ωB97M-V": 2.017, "Hartree–Fock": 2.16, "MP2": 1.971, "CCSD(T)": 2.002, "ZBL": 2.486, "Kr–C": 1.974, "Molière": 1.969}, "formulas'_errors_in_%_of_r²SCAN's_distance": {"ZBL": 24.8, "Kr–C": -0.9, "Molière": -1.2}, "of_the_methods_but_Hartree–Fock": {"spread_in_%_of_r²SCAN's_distance": 4.2, "against_ZBL": "all stop the atoms closer together"}}, {"energy_eV": 10, "distance_Å": {"r²SCAN": 1.825, "LDA": 1.788, "PBE0": 1.826, "ωB97M-V": 1.835, "Hartree–Fock": 1.905, "MP2": 1.814, "CCSD(T)": 1.83, "ZBL": 2.07, "Kr–C": 1.711, "Molière": 1.723}, "formulas'_errors_in_%_of_r²SCAN's_distance": {"ZBL": 13.5, "Kr–C": -6.3, "Molière": -5.6}, "of_the_methods_but_Hartree–Fock": {"spread_in_%_of_r²SCAN's_distance": 2.6, "against_ZBL": "all stop the atoms closer together"}}, {"energy_eV": 30, "distance_Å": {"r²SCAN": 1.592, "LDA": 1.572, "PBE0": 1.592, "ωB97M-V": 1.597, "Hartree–Fock": 1.627, "MP2": 1.586, "CCSD(T)": 1.595, "ZBL": 1.719, "Kr–C": 1.475, "Molière": 1.502}, "formulas'_errors_in_%_of_r²SCAN's_distance": {"ZBL": 8.0, "Kr–C": -7.3, "Molière": -5.7}, "of_the_methods_but_Hartree–Fock": {"spread_in_%_of_r²SCAN's_distance": 1.6, "against_ZBL": "all stop the atoms closer together"}}, {"energy_eV": 100, "distance_Å": {"r²SCAN": 1.3, "LDA": 1.291, "PBE0": 1.3, "ωB97M-V": 1.301, "Hartree–Fock": 1.313, "MP2": 1.297, "CCSD(T)": 1.301, "ZBL": 1.374, "Kr–C": 1.223, "Molière": 1.264}, "formulas'_errors_in_%_of_r²SCAN's_distance": {"ZBL": 5.7, "Kr–C": -5.9, "Molière": -2.8}, "of_the_methods_but_Hartree–Fock": {"spread_in_%_of_r²SCAN's_distance": 0.8, "against_ZBL": "all stop the atoms closer together"}}, {"energy_eV": 300, "distance_Å": {"r²SCAN": 1.037, "LDA": 1.033, "PBE0": 1.036, "ωB97M-V": 1.037, "Hartree–Fock": 1.041, "MP2": 1.035, "CCSD(T)": 1.037, "ZBL": 1.099, "Kr–C": 1.002, "Molière": 1.053}, "formulas'_errors_in_%_of_r²SCAN's_distance": {"ZBL": 6.0, "Kr–C": -3.4, "Molière": 1.6}, "of_the_methods_but_Hartree–Fock": {"spread_in_%_of_r²SCAN's_distance": 0.4, "against_ZBL": "all stop the atoms closer together"}}, {"energy_eV": 1000, "distance_Å": {"r²SCAN": 0.786, "LDA": 0.784, "PBE0": 0.786, "ωB97M-V": 0.786, "Hartree–Fock": 0.787, "ZBL": 0.837, "Kr–C": 0.774, "Molière": 0.83}, "formulas'_errors_in_%_of_r²SCAN's_distance": {"ZBL": 6.5, "Kr–C": -1.5, "Molière": 5.7}, "of_the_methods_but_Hartree–Fock": {"spread_in_%_of_r²SCAN's_distance": 0.2, "against_ZBL": "all stop the atoms closer together"}}, {"energy_eV": 3000, "distance_Å": {"r²SCAN": 0.592, "LDA": 0.592, "PBE0": 0.592, "ωB97M-V": 0.592, "Hartree–Fock": 0.592, "ZBL": 0.63, "Kr–C": 0.587, "Molière": 0.638}, "formulas'_errors_in_%_of_r²SCAN's_distance": {"ZBL": 6.3, "Kr–C": -1.0, "Molière": 7.7}, "of_the_methods_but_Hartree–Fock": {"spread_in_%_of_r²SCAN's_distance": 0.1, "against_ZBL": "all stop the atoms closer together"}}]}, "momentum_transfer_cross_section": {"about": "The classical scattering integral of 1 − cos θ over the impact area, at that energy in the centre-of-mass frame, by our own quadrature. A calculated curve counts only where it's positive, so the pair's attraction is left out. The nuclear stopping is the energy that the moving atom loses to one at rest, integrated over the impact area, and so is that area times half its loss in a head-on collision. It's for the elements' mean masses, and leaves out electronic stopping.", "values": [{"energy_eV": 100, "area_Å²": {"r²SCAN": 6.08, "LDA": 5.98, "PBE0": 6.08, "ωB97M-V": 6.09, "Hartree–Fock": 6.22, "MP2": 6.05, "CCSD(T)": 6.09, "ZBL": 6.76, "Kr–C": 5.24, "Molière": 5.54}, "formulas'_errors_in_%_of_r²SCAN's_area": {"ZBL": 11.2, "Kr–C": -13.8, "Molière": -8.9}, "nuclear_stopping": {"Ta on Bi": {"energy_in_the_laboratory_eV": 187, "eV_Å²": {"r²SCAN": 564.0, "ZBL": 627.0}}, "Bi on Ta": {"energy_in_the_laboratory_eV": 215, "eV_Å²": {"r²SCAN": 651.0, "ZBL": 725.0}}}}, {"energy_eV": 300, "area_Å²": {"r²SCAN": 3.96, "LDA": 3.92, "PBE0": 3.95, "ωB97M-V": 3.96, "Hartree–Fock": 3.99, "MP2": 3.95, "CCSD(T)": 3.96, "ZBL": 4.38, "Kr–C": 3.59, "Molière": 3.92}, "formulas'_errors_in_%_of_r²SCAN's_area": {"ZBL": 10.8, "Kr–C": -9.2, "Molière": -0.9}, "nuclear_stopping": {"Ta on Bi": {"energy_in_the_laboratory_eV": 560, "eV_Å²": {"r²SCAN": 1100.0, "ZBL": 1220.0}}, "Bi on Ta": {"energy_in_the_laboratory_eV": 646, "eV_Å²": {"r²SCAN": 1270.0, "ZBL": 1410.0}}}}, {"energy_eV": 1000, "area_Å²": {"r²SCAN": 2.31, "LDA": 2.3, "PBE0": 2.3, "ωB97M-V": 2.31, "Hartree–Fock": 2.31, "ZBL": 2.6, "Kr–C": 2.21, "Molière": 2.51}, "formulas'_errors_in_%_of_r²SCAN's_area": {"ZBL": 12.7, "Kr–C": -4.1, "Molière": 8.9}, "nuclear_stopping": {"Ta on Bi": {"energy_in_the_laboratory_eV": 1866, "eV_Å²": {"r²SCAN": 2140.0, "ZBL": 2410.0}}, "Bi on Ta": {"energy_in_the_laboratory_eV": 2155, "eV_Å²": {"r²SCAN": 2470.0, "ZBL": 2790.0}}}}, {"energy_eV": 3000, "area_Å²": {"r²SCAN": 1.34, "LDA": 1.34, "PBE0": 1.34, "ωB97M-V": 1.34, "Hartree–Fock": 1.34, "ZBL": 1.52, "Kr–C": 1.31, "Molière": 1.54}, "formulas'_errors_in_%_of_r²SCAN's_area": {"ZBL": 13.2, "Kr–C": -2.0, "Molière": 15.0}, "nuclear_stopping": {"Ta on Bi": {"energy_in_the_laboratory_eV": 5598, "eV_Å²": {"r²SCAN": 3730.0, "ZBL": 4230.0}}, "Bi on Ta": {"energy_in_the_laboratory_eV": 6465, "eV_Å²": {"r²SCAN": 4310.0, "ZBL": 4880.0}}}}]}, "electronic_states": {"about": "In r²SCAN. The screening is the energy as a share of the bare nuclei's repulsion. The spin is the excess of electrons with one spin over those with the other, or 2S. Where S² is well over S(S + 1), the determinant mixes several spin states, and its spin needn't be the true ground state's. Other methods' spins are given where their lowest configuration's differs. A dipole is positive if the second atom's end is. The next configuration's energy is over the lowest's, and is given only where one that was run lies within 1 eV. It has to differ in its numbers of σ, π, δ or φ electrons, or of doubly filled orbitals.", "values": [{"distance_Å": 0.45, "screening": 0.0411, "electrons": "51 σ, 64 π, 32 δ, 9 φ", "spin": 2, "S²": 2.01, "highest_filled_level_eV": -3.4, "dipole_D": 0.48, "next_configuration_eV": 0.18, "starts_tried": 14}, {"distance_Å": 0.5, "screening": 0.0318, "electrons": "52 σ, 64 π, 32 δ, 8 φ", "spin": 0, "S²": 0.0, "highest_filled_level_eV": -4.46, "dipole_D": -2.97, "starts_tried": 12}, {"distance_Å": 0.6, "screening": 0.0197, "electrons": "52 σ, 64 π, 32 δ, 8 φ", "spin": 0, "S²": 0.0, "highest_filled_level_eV": -4.82, "dipole_D": -5.94, "starts_tried": 14}, {"distance_Å": 0.7, "screening": 0.0128, "electrons": "52 σ, 64 π, 32 δ, 8 φ", "spin": 0, "S²": 0.0, "highest_filled_level_eV": -5.41, "dipole_D": -5.28, "starts_tried": 12}, {"distance_Å": 0.8, "screening": 0.00851, "electrons": "52 σ, 64 π, 32 δ, 8 φ", "spin": 0, "S²": 0.0, "highest_filled_level_eV": -5.34, "dipole_D": -4.64, "starts_tried": 11}, {"distance_Å": 0.9, "screening": 0.0058, "electrons": "52 σ, 64 π, 32 δ, 8 φ", "spin": 0, "S²": 0.0, "highest_filled_level_eV": -5.01, "dipole_D": -4.49, "starts_tried": 11}, {"distance_Å": 1.0, "screening": 0.00405, "electrons": "52 σ, 64 π, 32 δ, 8 φ", "spin": 0, "S²": 0.0, "highest_filled_level_eV": -4.57, "dipole_D": -4.53, "next_configuration_eV": 0.83, "starts_tried": 15}, {"distance_Å": 1.1, "screening": 0.00288, "electrons": "52 σ, 64 π, 32 δ, 8 φ", "spin": 0, "S²": 0.0, "highest_filled_level_eV": -4.07, "dipole_D": -4.46, "spin_in_other_methods": {"Hartree–Fock": 2}, "next_configuration_eV": 0.02, "starts_tried": 20}, {"distance_Å": 1.2, "screening": 0.00207, "electrons": "53 σ, 64 π, 31 δ, 8 φ", "spin": 2, "S²": 2.01, "highest_filled_level_eV": -4.82, "dipole_D": -1.61, "spin_in_other_methods": {"MP2": 0}, "next_configuration_eV": 0.24, "starts_tried": 36}, {"distance_Å": 1.3, "screening": 0.00149, "electrons": "53 σ, 64 π, 31 δ, 8 φ", "spin": 2, "S²": 2.01, "highest_filled_level_eV": -4.25, "dipole_D": -1.1, "next_configuration_eV": 0.16, "starts_tried": 40}, {"distance_Å": 1.4, "screening": 0.00106, "electrons": "54 σ, 64 π, 30 δ, 8 φ", "spin": 2, "S²": 2.19, "highest_filled_level_eV": -4.41, "dipole_D": 0.25, "next_configuration_eV": 0.68, "starts_tried": 41}, {"distance_Å": 1.5, "screening": 0.000756, "electrons": "54 σ, 64 π, 30 δ, 8 φ", "spin": 2, "S²": 2.34, "highest_filled_level_eV": -4.41, "dipole_D": 0.35, "next_configuration_eV": 0.72, "starts_tried": 44}, {"distance_Å": 1.6, "screening": 0.00053, "electrons": "54 σ, 64 π, 30 δ, 8 φ", "spin": 2, "S²": 2.57, "highest_filled_level_eV": -4.54, "dipole_D": -0.02, "spin_in_other_methods": {"Hartree–Fock": 4}, "next_configuration_eV": 0.3, "starts_tried": 48}, {"distance_Å": 1.8, "screening": 0.000236, "electrons": "55 σ, 64 π, 29 δ, 8 φ", "spin": 2, "S²": 2.01, "highest_filled_level_eV": -4.75, "dipole_D": -1.26, "spin_in_other_methods": {"Hartree–Fock": 4}, "next_configuration_eV": 0.24, "starts_tried": 48}, {"distance_Å": 2.0, "screening": 6.39e-05, "electrons": "55 σ, 64 π, 29 δ, 8 φ", "spin": 2, "S²": 2.01, "highest_filled_level_eV": -4.95, "dipole_D": -2.4, "spin_in_other_methods": {"LDA": 0, "MP2": 0, "CCSD(T)": 0}, "next_configuration_eV": 0.11, "starts_tried": 38}, {"distance_Å": 2.2, "screening": -2.61e-05, "electrons": "55 σ, 64 π, 29 δ, 8 φ", "spin": 2, "S²": 2.04, "highest_filled_level_eV": -4.92, "dipole_D": -3.03, "spin_in_other_methods": {"LDA": 0, "ωB97M-V": 0, "MP2": 0, "CCSD(T)": 0}, "next_configuration_eV": 0.1, "starts_tried": 39}, {"distance_Å": 2.4, "screening": -6.59e-05, "electrons": "55 σ, 64 π, 29 δ, 8 φ", "spin": 2, "S²": 2.17, "highest_filled_level_eV": -5.01, "dipole_D": -3.38, "spin_in_other_methods": {"LDA": 0, "MP2": 0, "CCSD(T)": 0}, "next_configuration_eV": 0.14, "starts_tried": 37}]}, "convergence_with_the_basis": [{"distance_Å": 0.6, "r²SCAN_eV": {"double_zeta": 2897.8, "triple_zeta": 2859.3, "quadruple_zeta": 2851.5}, "triple_over_quadruple_in_%": 0.3}, {"distance_Å": 1.0, "r²SCAN_eV": {"double_zeta": 362.8, "triple_zeta": 353.0, "quadruple_zeta": 350.0}, "triple_over_quadruple_in_%": 0.9}, {"distance_Å": 1.6, "r²SCAN_eV": {"double_zeta": 29.46, "triple_zeta": 28.93, "quadruple_zeta": 28.6}, "triple_over_quadruple_in_%": 1.1}, {"distance_Å": 2.0, "r²SCAN_eV": {"double_zeta": 2.849, "triple_zeta": 2.787, "quadruple_zeta": 2.738}, "triple_over_quadruple_in_%": 1.8}], "against_VASP": {"about": "How close VASP's PAW files can come. These are other runs than those above: r²SCAN without spin and with Fermi smearing of 0.3 eV, for the pair and its atoms, so that both codes treat spin and occupations alike. The values are free energies. VASP had its PBE-made files, a cubic box of 11 Å and the stated cutoff. Its error is against PySCF with all electrons, and includes those of its frozen cores, its overlapping spheres, its cutoff and its box, and that of PySCF's basis. The box's reached 3.5% in tests with Cs, at 3 eV. VASP's error is given as a percentage only where the all-electron repulsion is over 3 eV. A null is a run that didn't converge or finish, as VASP's may not where its spheres overlap far.", "values": [{"distance_Å": 1.2, "all_electrons_eV": 148.6, "VASP_eV": {"Ta and Bi at 400 eV": 40.95, "Ta_pv and Bi_d at 400 eV": 114.0, "Ta_sv_GW and Bi_sv_GW at 900 eV": 156.3}, "error_in_%": {"Ta and Bi at 400 eV": -72.4, "Ta_pv and Bi_d at 400 eV": -23.3, "Ta_sv_GW and Bi_sv_GW at 900 eV": 5.2}}, {"distance_Å": 1.3, "all_electrons_eV": 98.29, "VASP_eV": {"Ta and Bi at 400 eV": 32.81, "Ta_pv and Bi_d at 400 eV": 78.82, "Ta_sv_GW and Bi_sv_GW at 900 eV": 102.6}, "error_in_%": {"Ta and Bi at 400 eV": -66.6, "Ta_pv and Bi_d at 400 eV": -19.8, "Ta_sv_GW and Bi_sv_GW at 900 eV": 4.4}}, {"distance_Å": 1.4, "all_electrons_eV": 64.98, "VASP_eV": {"Ta and Bi at 400 eV": 25.85, "Ta_pv and Bi_d at 400 eV": 54.35, "Ta_sv_GW and Bi_sv_GW at 900 eV": 67.29}, "error_in_%": {"Ta and Bi at 400 eV": -60.2, "Ta_pv and Bi_d at 400 eV": -16.3, "Ta_sv_GW and Bi_sv_GW at 900 eV": 3.6}}, {"distance_Å": 1.5, "all_electrons_eV": 42.75, "VASP_eV": {"Ta and Bi at 400 eV": 19.88, "Ta_pv and Bi_d at 400 eV": 37.27, "Ta_sv_GW and Bi_sv_GW at 900 eV": 43.91}, "error_in_%": {"Ta and Bi at 400 eV": -53.5, "Ta_pv and Bi_d at 400 eV": -12.8, "Ta_sv_GW and Bi_sv_GW at 900 eV": 2.7}}, {"distance_Å": 1.6, "all_electrons_eV": 27.79, "VASP_eV": {"Ta and Bi at 400 eV": 14.71, "Ta_pv and Bi_d at 400 eV": 25.09, "Ta_sv_GW and Bi_sv_GW at 900 eV": 28.39}, "error_in_%": {"Ta and Bi at 400 eV": -47.1, "Ta_pv and Bi_d at 400 eV": -9.7, "Ta_sv_GW and Bi_sv_GW at 900 eV": 2.1}}, {"distance_Å": 1.8, "all_electrons_eV": 10.06, "VASP_eV": {"Ta and Bi at 400 eV": 6.151, "Ta_pv and Bi_d at 400 eV": 9.55, "Ta_sv_GW and Bi_sv_GW at 900 eV": 10.28}, "error_in_%": {"Ta and Bi at 400 eV": -38.9, "Ta_pv and Bi_d at 400 eV": -5.1, "Ta_sv_GW and Bi_sv_GW at 900 eV": 2.2}}, {"distance_Å": 2.0, "all_electrons_eV": 1.444, "VASP_eV": {"Ta and Bi at 400 eV": 0.335, "Ta_pv and Bi_d at 400 eV": 1.42, "Ta_sv_GW and Bi_sv_GW at 900 eV": 1.522}}, {"distance_Å": 2.2, "all_electrons_eV": -2.349, "VASP_eV": {"Ta and Bi at 400 eV": -2.648, "Ta_pv and Bi_d at 400 eV": -2.314, "Ta_sv_GW and Bi_sv_GW at 900 eV": -2.315}}, {"distance_Å": 2.4, "all_electrons_eV": -3.681, "VASP_eV": {"Ta and Bi at 400 eV": -3.739, "Ta_pv and Bi_d at 400 eV": -3.641, "Ta_sv_GW and Bi_sv_GW at 900 eV": -3.652}}]}, "run_times": ["a free atom's levels in PySCF, in r²SCAN and then Hartree–Fock, to choose its frozen core, 2 runs (1 atoms): 11 to 37 s each on 16 vCPUs (AMD EPYC, Intel Xeon).", "all-electron runs of a free atom in PySCF: a search of its configurations in r²SCAN, and then LDA, PBE0, ωB97M-V, Hartree–Fock, MP2 and CCSD(T), 2 runs (1 atoms): 89 to 388 s each on 16 vCPUs (AMD EPYC, Intel Xeon).", "all-electron runs of the pair at each distance in PySCF: a search of its configurations in r²SCAN, and then LDA, PBE0, ωB97M-V, Hartree–Fock, MP2 and CCSD(T) (2 atoms): 31,365 s on 32 vCPUs (Intel Xeon).", "a search of the pair's configurations, in all-electron Hartree–Fock in PySCF (2 atoms): 11,819 s on 32 vCPUs (Intel Xeon).", "all-electron runs of a free atom in PySCF, from each high-spin filling of its s and d orbitals: r²SCAN, LDA, PBE0, ωB97M-V, Hartree–Fock, MP2 and CCSD(T) (1 atoms): 281 s on 16 vCPUs (Intel Xeon).", "all-electron r²SCAN single points without spin in PySCF, of the pair and its atoms (2 atoms): 631 s on 16 vCPUs (AMD EPYC)."]}